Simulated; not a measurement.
{"formula": "CaTaBO5", "space_group": "C2/c", "property": "elastic stiffness", "method": {"name": "r²SCAN, from the stresses under small strains with the atoms relaxed, at 0 K", "program": "dft", "known_error": "In our tests of r²SCAN on semiconductors and insulators without moments, the bulk modulus was typically 6% from the measured one (167 crystals), and the shear modulus 4%, mostly too high (57)."}, "notes": ["The values leave out spin–orbit coupling.", "The remaining notes are on the crystal's structure and ground state.", "In a wide-gap oxide of Ti, V, Nb, Ta, Mo or W, the gap in r²SCAN is typically 0 to 15% below the measured edge of absorption, by our tests."], "caution": "Some of these results are doubtful; see the notes after them.", "structure": {"cell": {"a": 6.432, "b": 8.408, "c": 7.173, "beta": 114.37}, "sites": [["Ca", "4e", 0, 0.3428, 0.25], ["Ta", "4a", 0, 0, 0], ["B", "4e", 0, 0.6833, 0.25], ["O", "4e", 0, 0.0818, 0.25], ["O", "8f", 0.0958, 0.2146, 0.6321], ["O", "8f", 0.1786, 0.4246, 0.8969]], "relaxed_in": "r²SCAN", "starting_structure": "a calculated one from the Alexandria database"}, "values": {"bulk_modulus_GPa": null, "shear_modulus_GPa": null, "young_modulus_GPa": null, "poisson_ratio": null, "elastically_stable": null, "elastic_constants_GPa": null, "density_g_per_cm3": 5.86}, "ground_state": {"method": "r²SCAN", "program": "dft", "energy_above_hull_meV_per_atom": 89, "magnetic_order": "none"}, "notes_on_the_results": {"notes": ["A strain of about 1% moves atoms by up to 0.41 Å, and that cell ends about 3 meV per atom below the relaxed crystal. So the crystal is unstable, or only a small barrier keeps it from a lower structure, and there are no reliable elastic constants. Atoms of the site Ca move furthest, one of them roughly along c, under the strain ε₅ = −1.5%, ε₆ = +1.5% (x along a and y in the plane of a and b).", "A linear fit to the stresses all the same gives, in GPa, C₁₁ = 250, C₁₂ = 91.8, C₁₃ = 87.9, C₂₂ = 412, C₂₃ = 115, C₃₃ = 288, C₄₄ = 68.7, C₅₅ = 130, C₆₆ = 127, C₁₅ = 58.2, C₂₅ = 13.1, C₃₅ = −16.8, C₄₆ = 10.8 (atoms relaxed under strains of about 1%, x along a and y in the plane of a and b). Hill's mean of those gives a bulk modulus of 164 GPa and a shear modulus of 102 GPa. These numbers may be far off, and don't count as results.", "That fit includes the lower structure's stress, so its numbers aren't this crystal's."]}, "run_times": {"this_property": ["r²SCAN relaxation in a fixed cell for the elastic constants, 8 runs (16 atoms, 120 k-points): from 10 s (5 steps) to 31 s (10 steps) on 16 vCPUs (AMD EPYC), summing to 2.6 min."]}}